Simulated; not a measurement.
{"formula": "Sc5Pt6Sn", "space_group": "Immm", "property": "orbital make-up of the electronic states", "method": {"name": "r²SCAN, with Löwdin's projections of the states", "program": "our DFT code", "known_error": "In our tests on 61 crystals, our DFT code and VASP agreed within 0.05 eV on a centre and 1 point on a share nine times in ten, but another choice of orbitals often changes a share by 10 to 60% of itself, and typically moves a centre by 0.1 eV, or by 0.3 for an early metal's d and 0.7 for a metal's p."}, "notes": ["Our DFT code projects the states on free atoms' orbitals, made orthogonal by Löwdin's method, and our own script averages over energy, so counts and shares are approximate.", "A shell's centre is the mean energy of the middle 80% of its filled states, over all its element's atoms, and its marks are the means around their 10% and 90% points. Its count includes its share of the bonds, so a formally empty shell has one too.", "Energies are from the Fermi level, and states are counted down to −12 eV, or −17 for Sc 3d, Sn 5s and Sn 5p. A shell may have gaps between its marks, so its centre is a mean and needn't be a level. Weight in a distant band can pull a mark far out, and the centre too.", "Densities of states are of both spins, and are converged to about 5%, except beside narrow peaks and in dips. Those at the Fermi level are averaged over about 0.1 eV, so beside a steep edge they take in its tail.", "The rest of the states lies in shells that aren't named, such as most elements' outer s, or in no orbital, as between the atoms. Most metals' empty p shells aren't projected on, so their neighbours' counts and shares take in part of that weight.", "The d shell of Sc is wide enough to take in part of the neighbours' states, so its weight in the filled states and at the Fermi level can be too high.", "These states are calculated without spin–orbit coupling, which would split Pt 5d and Sn 5p."], "structure": {"cell": {"a": 4.612, "b": 6.669, "c": 13.882}, "sites": [["Sc", "2a", 0, 0, 0], ["Sc", "4i", 0, 0, 0.3397], ["Sc", "4j", 0.5, 0, 0.1688], ["Pt", "4h", 0, 0.2729, 0.5], ["Pt", "8l", 0, 0.2418, 0.1739], ["Sn", "2d", 0.5, 0, 0.5]], "relaxed_in": "r²SCAN", "starting_structure": "a calculated one from the Alexandria database"}, "values": {"filled_shells": {"Sc 3d": {"electrons_per_atom": 1.8, "centre_eV": -3.1, "lower_mark_eV": -5.3, "upper_mark_eV": -0.4}, "Pt 5d": {"electrons_per_atom": 9.0, "centre_eV": -3.69, "lower_mark_eV": -5.0, "upper_mark_eV": -2.0}, "Sn 5s": {"electrons_per_atom": 1.5, "centre_eV": -7.98, "lower_mark_eV": -9.7, "upper_mark_eV": -1.7}, "Sn 5p": {"electrons_per_atom": 3.0, "centre_eV": -3.91, "lower_mark_eV": -6.4, "upper_mark_eV": -0.6}}, "states_at_the_fermi_level_per_eV_per_atom": 0.47, "mean_states_per_eV_per_atom_in_ranges_from_the_fermi_level": {"−1.5 to 0 eV": 0.46, "−0.3 to 0 eV": 0.46, "0 to 0.3 eV": 0.48, "0 to 1.5 eV": 0.73}, "shares_at_the_fermi_level_percent": {"Sc 3d": 42, "Pt 5d": 25, "Sn 5p": 8, "Sn 5s": 1, "the rest": 24}, "states_at_the_fermi_level_per_eV_per_atom_of_its_element": {"Sc 3d": 0.47, "Pt 5d": 0.24, "Sn 5s": 0.075, "Sn 5p": 0.46}}, "ground_state": {"method": "r²SCAN", "program": "our DFT code", "energy_above_hull_meV_per_atom": 45, "magnetic_order": "none"}, "notes_on_the_results": {"notes": ["Within 1.5 eV of the Fermi level the density of states, per eV and atom and averaged over about 0.1 eV, is highest (1.35) at +1.40 eV. Within 1.5 eV of the Fermi level it is lowest (0.29) at −1.40 eV."]}, "run_times": {"this_property": ["Our DFT code, r²SCAN single point with density of states (12 atoms, 8×8×8 k-mesh, 15×15×15 k-mesh for the density of states): 61 s on 16 vCPUs (AMD EPYC)."]}}